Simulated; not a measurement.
{"material": "amorphous La₇₅Mg₂₅ oxide", "nominal_atomic_percent": {"La": 31.58, "Mg": 10.53, "O": 57.89}, "how_its_cells_were_made": "The learned potential PET-MAD-S 1.6 cooled 6 melts of about 101 atoms (starting temperature 3700 to 3900 K) at 81 to 87 K/ps, with its pressure corrected to DFT's, to 45% of their starting temperature, and then to 300 K in a few ps. VASP, in r²SCAN+rVV10 without spin, then relaxed each glass's atoms and volume at 0 K. Springs kept the hot anions from pairing. So fast a quench leaves more disorder than a real glass has, and the composition may really crystallise or unmix.", "cell": "Number 4 of 6. One cell's values scatter about the glass's.", "atoms_in_the_cell": {"La": 32, "Mg": 11, "O": 59}, "structure": {"method": "A learned potential's quench, last relaxed in r²SCAN+rVV10 by our DFT code.", "cubic_cell_side_angstrom": 11.852, "positions_angstrom": {"La": [[2.0, 8.32, 8.36], [4.77, 2.17, 1.59], [2.84, 8.62, 1.4], [5.37, 8.24, 10.07], [0.07, 5.68, 7.13], [4.98, 10.37, 7.01], [8.02, 0.68, 0.93], [11.6, 6.28, 2.37], [9.97, 2.6, 10.32], [7.82, 4.41, 8.39], [5.57, 10.56, 2.75], [2.1, 8.07, 4.89], [11.68, 11.33, 10.19], [7.99, 7.91, 7.62], [5.15, 5.1, 10.78], [8.6, 9.15, 11.53], [11.34, 2.49, 1.73], [8.24, 4.81, 1.02], [11.47, 2.02, 7.01], [10.8, 6.19, 10.51], [5.3, 2.04, 7.01], [8.08, 11.7, 8.75], [2.34, 11.57, 4.39], [11.18, 10.05, 6.39], [8.54, 8.43, 3.19], [1.85, 2.75, 10.27], [8.77, 5.36, 4.97], [4.12, 11.58, 10.57], [8.09, 1.92, 4.32], [10.93, 10.86, 2.76], [2.63, 4.62, 4.57], [4.71, 5.81, 7.17]], "Mg": [[2.22, 6.24, 10.77], [7.96, 10.74, 5.59], [2.09, 11.53, 7.54], [5.79, 7.66, 1.22], [3.17, 5.38, 1.56], [5.93, 7.92, 4.91], [6.16, 2.15, 10.26], [0.01, 8.82, 0.21], [11.53, 3.92, 4.6], [2.01, 0.26, 1.18], [5.64, 4.51, 4.31]], "O": [[6.51, 0.98, 2.79], [5.57, 0.39, 8.83], [5.61, 8.07, 7.07], [3.63, 0.18, 2.39], [3.71, 0.42, 6.34], [6.25, 8.17, 2.95], [9.67, 1.04, 2.78], [7.94, 10.25, 1.65], [4.88, 9.43, 0.43], [7.21, 7.09, 0.06], [5.91, 0.76, 11.66], [7.29, 9.43, 9.53], [9.97, 3.07, 5.33], [8.85, 10.05, 7.2], [7.87, 2.17, 9.33], [8.97, 4.79, 10.43], [3.04, 1.46, 0.0], [0.67, 4.02, 2.98], [2.43, 6.29, 6.52], [2.85, 4.54, 11.56], [11.64, 3.54, 8.93], [2.13, 0.76, 9.19], [4.2, 6.75, 0.58], [7.89, 7.49, 5.31], [3.43, 9.47, 3.49], [10.59, 8.66, 1.67], [3.86, 9.72, 9.15], [0.1, 1.64, 11.44], [4.32, 3.61, 5.66], [10.87, 4.96, 0.64], [10.39, 0.71, 8.62], [3.66, 6.73, 9.46], [0.77, 0.64, 2.63], [0.7, 0.21, 6.17], [2.77, 9.73, 6.47], [9.27, 11.43, 11.0], [9.18, 6.2, 2.74], [1.24, 10.38, 0.39], [5.18, 3.47, 9.03], [9.5, 10.3, 4.49], [0.94, 3.68, 6.02], [11.19, 5.82, 4.77], [6.25, 10.01, 4.99], [10.65, 8.64, 10.57], [0.87, 6.34, 9.32], [0.28, 8.02, 6.69], [2.19, 6.63, 2.88], [6.25, 3.5, 0.05], [4.85, 6.26, 4.91], [1.14, 7.27, 0.23], [7.37, 3.97, 3.4], [9.2, 2.69, 0.67], [0.72, 10.26, 8.43], [6.5, 6.23, 8.96], [6.91, 4.26, 6.25], [0.6, 9.86, 4.25], [9.45, 5.95, 7.52], [7.32, 0.66, 6.28], [4.15, 4.15, 2.76]]}}, "density": {"method": "The volume that VASP's r²SCAN+rVV10 gave after the learned potential's quench.", "known_error": "It was 4% from the measured density (root mean square) in 45 oxide glasses and dense films.", "g_per_cm3": 5.64}, "thermal_conductivity": {"method": "Calculated by the harmonic theory of Allen and Feldman, in r²SCAN+rVV10 without spin, by our plane-wave PAW DFT code. That relaxed the cell's atoms again at its volume, to 0.003 eV/Å, and found its force constants by perturbation theory, at 500 eV and Γ. They were interpolated to 4×4×4 wavevectors, with the long-ranged forces of the Born charges. A mode's diffusivity sums its couplings to the others by the heat flux, and we gave that sum's delta function a Gaussian's standard deviation of 0.86 meV, which is four spacings of the lower half of the modes. The modes have Bose–Einstein statistics, and the structure is frozen at every temperature. Anharmonicity, the long free paths of sound waves, any electrons' heat and a film's interfaces are left out.", "known_error": "It usually reads low, and it failed its check on films. For about 55 bulk oxide glasses at room temperature, it gave a median 0.8 of the measured value, and 0.65 to 1.1 for eight in ten. About a quarter of those were measured as diffusivities, which we multiplied by our own heat capacities. For 19 oxide and nitride films the median was 0.8 too, but that range was 0.5 to 1.6, and it predicted the changes between one laboratory's films no better than assuming none. In–Zn and In–Ga–Zn oxides read 0.45 to 0.75, and no oxide of Hf or Zr could be checked. Other temperatures are nearly unchecked, and the cold values can be much lower still, as Si₃N₄'s was at 100 K.", "cautions": ["Some of these results are doubtful; see the notes after them."], "at_300_k_w_per_m_k": 0.732, "along_x_y_and_z_at_300_k_w_per_m_k": [0.718, 0.751, 0.728], "by_temperature_w_per_m_k": {"100 K": 0.412, "150 K": 0.548, "200 K": 0.636, "250 K": 0.694, "300 K": 0.732, "400 K": 0.776, "500 K": 0.8, "600 K": 0.813}, "notes_on_the_results": {"cautions": ["In this cell, some interpolated modes away from Γ are imaginary, and are left out."]}}, "dielectric_response": {"method": "Perturbation theory in r²SCAN+rVV10 by our DFT code, on a shifted 2×2×2 mesh, with the ions' part from the harmonic modes at Γ. One soft mode can dominate that part in a cell.", "known_error": "These weren't themselves checked against measurements. In 356 oxide cells both constants were a median 2% above those of a method in VASP, whose static constant erred by about 25% against measured oxides. That one was 1.6 to 1.8 times too high for five of nine films with much La or Zr, and only 0.4 to 0.6 of the four highest measured constants, those of Nb₂O₅, SrTa₂O₆, LaLuO₃ and a bismuth borate.", "electronic_dielectric_constant": 4.04, "static_dielectric_constant": 28.4, "mean_born_charges_e": {"La": 4.0, "Mg": 1.88, "O": -2.52}}, "run_times": ["r²SCAN+rVV10 relaxation, perturbation theory with a field and Allen–Feldman sums in our DFT code (102 atoms): 753 s on 16 vCPUs (AMD EPYC)."]}